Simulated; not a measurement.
{"formula": "Ni2VSn", "space_group": "C2/m", "property": "relaxed structure and ground state", "method": {"name": "B3LYP", "program": "dft", "in_general": "The crystal is relaxed with density functional theory in a plane-wave PAW code, using B3LYP, a hybrid functional that was fitted to molecules, with a fifth of exact exchange, with spin. DFT starts from a learned potential's guess (PET-MAD or PET-OMat) where that lies near the starting structure, and from the starting structure too where the guess goes far. A few collinear magnetic orders are tried wherever a moment survives, and the relaxation keeps the starting symmetry unless such an order lowers it. All this is at 0 K, for perfectly ordered crystals, without zero-point energy, spin–orbit coupling, a Hubbard U or long-range dispersion forces. Here r²SCAN relaxes each crystal first and searches its magnetic orders. B3LYP then relaxes it again on a coarser k-mesh, and its energy is corrected to the usual mesh by the change that r²SCAN shows between the two. In HSE06, where we tested it, that leaves an error of about 2 meV per atom in an insulator, and up to 20 in a metal. Where both functionals give a crystal no moments and a gap of over 0.15 eV, and r²SCAN shows that the coarser mesh displaces its structure, that is corrected in the same way.", "caveats": ["Elemental Ni's magnetic order and energy are in doubt, since its d orbitals have several states. In our tests in HSE06, a ferromagnet of lower symmetry lay 0.05 eV per atom below the cubic one that was compared.", "In a magnetic alloy or element, B3LYP has several states of the d orbitals, and one of lower symmetry may lie below this one. In our tests in HSE06 one did in four of eight such metals, by 0.04 to 0.21 eV per atom. Opposed spins can themselves lower the symmetry and reach such a state, so the difference between the two orders may be off by as much."]}, "notes": ["In a magnetic alloy or element, B3LYP has several states of the d orbitals, and one of lower symmetry may lie below this one. In our tests in HSE06 one did in four of eight such metals, by 0.04 to 0.21 eV per atom. Opposed spins can themselves lower the symmetry and reach such a state, so the difference between the two orders may be off by as much.", "B3LYP began from r²SCAN's result, and ran on a coarser k-mesh. Its energy is corrected to the usual mesh by the change that r²SCAN shows between the two, which in a metal leaves it uncertain by 5 to 20 meV per atom.", "Elemental Ni's magnetic order and energy are in doubt, since its d orbitals have several states. In our tests in HSE06, a ferromagnet of lower symmetry lay 0.05 eV per atom below the cubic one that was compared."], "structure": {"cell": {"a": 7.673, "b": 4.226, "c": 7.693, "beta": 113.06}, "sites": [["Ni", "4i", 0.1238, 0, 0.373], ["Ni", "4i", 0.374, 0, 0.1251], ["V", "4i", 0.2528, 0, 0.7512], ["Sn", "2a", 0, 0, 0], ["Sn", "2d", 0, 0.5, 0.5]], "relaxed_in": "B3LYP", "starting_structure": "a measured one from the Crystallography Open Database", "before_relaxation": {"space_group": "Fm-3m", "cell": {"a": 6.035}, "sites": [["Ni", "8c", 0.25, 0.25, 0.25], ["V", "4a", 0, 0, 0], ["Sn", "4b", 0.5, 0.5, 0.5]]}}, "values": {"volume_Å3_per_atom": 14.35, "density_g_per_cm3": 8.31, "band_gap_eV": 0.0, "magnetic_order": "antiferromagnetic", "net_spin_moment_μB_per_formula_unit": 0.0, "largest_atomic_spin_moment_μB": 2.02}, "measured": ["Measured at an unlisted temperature, in space group Fm-3m: a = 6.035 Å (Dopovidi Akademii Nauk Ukrains'koi RSR, page 1606, 1963; COD 1522212). The relaxed volume is 4.4% larger. The relaxed crystal is less symmetric than the measured one: its cell's shape differs by strains of up to 4.6%, and its atoms are displaced by up to 0.02 Å. The measured crystal has half as many atoms in its primitive cell."], "notes_on_the_results": {"notes": ["Relaxed Ni₂VSn: space group C2/m, which is within 0.1 Å of space group I4/mmm, 8 atoms in the primitive cell, 14.35 Å³ per atom, 8.31 g/cm³", "The crystal began in space group Fm-3m with 4 atoms in the primitive cell, and lost some of that symmetry.", "Neighbours: Ni1 has 4 V (2 at 2.64, 1 at 2.66 and 1 at 2.68 Å), 4 Sn (3 at 2.65 and 1 at 2.66 Å) and 4 Ni (2 at 2.99 and 2 at 3.01 Å). Ni2 has 4 V (1 at 2.64 and 3 at 2.65 Å), 4 Sn (1 at 2.65 and 3 at 2.66 Å) and 4 Ni at 2.99 Å. V has 8 Ni at 2.64 to 2.68 Å and 6 Sn at 2.98 to 3.21 Å. Sn1 has 8 Ni (4 at 2.65 and 4 at 2.66 Å) and 6 V (4 at 2.98 and 2 at 3.21 Å). Sn2 has 8 Ni (4 at 2.65 and 4 at 2.66 Å) and 6 V (4 at 3.00 and 2 at 3.19 Å).", "Formation energy: −0.192 eV per atom, from ferromagnetic fcc Ni (space group Fm-3m), bcc V (space group Im-3m) and grey Sn (space group Fd-3m).", "Magnetism: antiferromagnetic, with no net moment. Spins are parallel out to 4.23 Å, and opposed in all of the V–V pairs at 4.27 Å and in 3/4 at 4.38 Å. The moments within atomic spheres, whose radii are about 0.4 of each atom's shortest bond and so grow with it, are V ±2.02, Sn1 ±0.05 μB. r²SCAN searched the magnetic orders from eight collinear starts, and its best with opposed spins was then relaxed in B3LYP, as were parallel spins. In B3LYP it lies 169 meV per V below them, give or take 80 on these k-meshes. In r²SCAN itself, the best order with opposed spins lies 52 meV per V below parallel spins.", "r²SCAN had relaxed the crystal to 13.62 Å³ per atom.", "Band gap (B3LYP): none, so it is a metal."]}, "run_times": {"this_calculation": ["r²SCAN single point, 10 runs: from 4 s (4 atoms, 8×8×8 k-mesh, light settings) to 28 s (16 atoms, 128 k-points, spin-polarised, light settings) on 4 vCPUs, summing to 2.3 min.", "r²SCAN single point, 6 runs (spin-polarised): from 14 s (16 atoms, 128 k-points, light settings) to 2.3 min (16 atoms, 432 k-points) on 16 vCPUs, summing to 4.6 min.", "r²SCAN relaxation (4 atoms, 9×9×9 k-mesh, spin-polarised, 4 steps): 9 s on 4 vCPUs (AMD EPYC).", "r²SCAN relaxation, 3 runs (spin-polarised): from 11 s (4 atoms, 16×16×16 k-mesh, 4 steps) to 46 s (16 atoms, 200 k-points, 7 steps) on 16 vCPUs, summing to 68 s.", "B3LYP single point, 2 runs (16 atoms, 128 k-points, spin-polarised): 22 to 24 min each on 32 vCPUs (AMD EPYC).", "B3LYP single point, 2 runs (4 atoms, 8×8×8 k-mesh, spin-polarised): 95 s to 4.0 min each on 16 vCPUs (AMD EPYC).", "B3LYP relaxation (16 atoms, 128 k-points, spin-polarised, 6 steps): 42 min on 32 vCPUs (AMD EPYC).", "B3LYP relaxation (4 atoms, 8×8×8 k-mesh, spin-polarised, 4 steps): 5.9 min on 16 vCPUs (Intel Xeon).", "Together these used 52 vCPU-hours."]}}